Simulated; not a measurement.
{"formula": "LaScGa2", "space_group": "Fm-3m", "property": "orbital make-up of the electronic states", "method": {"name": "r²SCAN, with Löwdin's projections of the states", "program": "our DFT code", "known_error": "In our tests on 61 crystals, our DFT code and VASP agreed within 0.05 eV on a centre and 1 point on a share nine times in ten, but another choice of orbitals often changes a share by 10 to 60% of itself, and typically moves a centre by 0.1 eV, or by 0.3 for an early metal's d and 0.7 for a metal's p."}, "notes": ["Our DFT code projects the states on free atoms' orbitals, made orthogonal by Löwdin's method, and our own script averages over energy, so counts and shares are approximate.", "A shell's centre is the mean energy of the middle 80% of its filled states, over all its element's atoms, and its marks are the means around their 10% and 90% points. Its count includes its share of the bonds, so a formally empty shell has one too.", "Energies are from the Fermi level, and states are counted down to −12 eV, or −17 for La 5d, Sc 3d, Ga 4s and Ga 4p. A shell may have gaps between its marks, so its centre is a mean and needn't be a level. Weight in a distant band can pull a mark far out, and the centre too.", "Densities of states are of both spins, and are converged to about 5%, except beside narrow peaks and in dips. Those at the Fermi level are averaged over about 0.1 eV, so beside a steep edge they take in its tail.", "The rest of the states lies in shells that aren't named, such as most elements' outer s, or in no orbital, as between the atoms. Most metals' empty p shells aren't projected on, so their neighbours' counts and shares take in part of that weight.", "The d shells of La and Sc are wide enough to take in part of the neighbours' states, so their weight in the filled states and at the Fermi level can be too high.", "The f shell of La is empty in the free atom, so its count is mixed in from other states, and its weight in the filled states and at the Fermi level depends much on the projection."], "values": {"filled_shells": {"La 5d": {"electrons_per_atom": 2.5, "centre_eV": -2.49, "lower_mark_eV": -6.1, "upper_mark_eV": -0.4}, "La 4f": {"electrons_per_atom": 0.2, "centre_eV": -1.08, "lower_mark_eV": -3.4, "upper_mark_eV": -0.2}, "Sc 3d": {"electrons_per_atom": 1.6, "centre_eV": -1.43, "lower_mark_eV": -5.2, "upper_mark_eV": -0.2}, "Ga 4s": {"electrons_per_atom": 1.2, "centre_eV": -6.1, "lower_mark_eV": -7.2, "upper_mark_eV": -3.7}, "Ga 4p": {"electrons_per_atom": 2.1, "centre_eV": -1.92, "lower_mark_eV": -5.0, "upper_mark_eV": -0.5}}, "states_at_the_fermi_level_per_eV_per_atom": 0.46, "mean_states_per_eV_per_atom_in_ranges_from_the_fermi_level": {"−1.5 to 0 eV": 0.63, "−0.3 to 0 eV": 0.55, "0 to 0.3 eV": 0.41, "0 to 1.5 eV": 1.08}, "shares_at_the_fermi_level_percent": {"Sc 3d": 35, "Ga 4p": 27, "La 5d": 23, "La 4f": 6, "Ga 4s": 5, "the rest": 5}, "states_at_the_fermi_level_per_eV_per_atom_of_its_element": {"La 5d": 0.42, "La 4f": 0.1, "Sc 3d": 0.65, "Ga 4s": 0.048, "Ga 4p": 0.25}}, "structure": {"cell": {"a": 7.151}, "sites": [["La", "4a", 0, 0, 0], ["Sc", "4b", 0.5, 0.5, 0.5], ["Ga", "8c", 0.25, 0.25, 0.25]], "relaxed_in": "r²SCAN", "starting_structure": "a calculated one from the Alexandria database"}, "ground_state": {"method": "r²SCAN", "program": "our DFT code", "energy_above_hull_meV_per_atom": 126, "magnetic_order": "none"}, "notes_on_the_results": {"notes": ["Within 1.5 eV of the Fermi level the density of states, per eV and atom and averaged over about 0.1 eV, is highest (2.62) at +0.95 eV. It stays above half of that from +0.68 to +1.13 eV. Within 1.5 eV of the Fermi level it is lowest (0.35) at +0.35 eV."]}, "run_times": {"this_property": ["Our DFT code, r²SCAN single point with density of states (4 atoms, 9×9×9 k-mesh, 16×16×16 k-mesh for the density of states): 22 s on 4 vCPUs (Intel Xeon)."]}}